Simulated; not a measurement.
{"formula": "Zn2MnCl6", "space_group": "C2/c", "property": "orbital make-up of the electronic states", "method": {"name": "r²SCAN+U+rVV10 (U = 1.7 eV on Mn), with Löwdin's projections of the states", "program": "our DFT code", "known_error": "In our tests on eleven compounds of Cr to Ni, VASP's U, which acts on other orbitals than our DFT code's, gave the d states 1 to 9 points more of the valence edge, in one made the lowest empty state another band's, and moved the d states' centre up by up to 0.4 eV and the anion's p down by up to 0.6 in the five where those were compared, while another choice of orbitals often changes a share by 10 to 60% of itself."}, "notes": ["Our DFT code projects the states on free atoms' orbitals, made orthogonal by Löwdin's method, and our own script averages over energy, so counts and shares are approximate.", "A shell's centre is the mean energy of the middle 80% of its filled states, over all its element's atoms, and its marks are the means around their 10% and 90% points. Its count includes its share of the bonds, so a formally empty shell has one too.", "In our tests against measurement (in arXiv:1505.05245 and arXiv:2007.11150), r²SCAN put the d states of Zn and Cd 1.6 to 3.2 eV too high.", "Energies are from the valence-band top, and states are counted down to −12 eV, or −17 for Zn 3d and Cl 3p. A shell may have gaps between its marks, so its centre is a mean and needn't be a level. Weight in a distant band can pull a mark far out, and the centre too.", "The U lowers the filled states of the shell that it acts on and raises the empty ones, so these figures depend on its size.", "The shares of the highest filled and the lowest empty state are means over any states that are degenerate with them. Those within 0.3 eV can differ, since a flatter band nearby can outweigh that state.", "The remaining notes are on the crystal's structure and ground state.", "In our tests on five chlorides and bromides, the gap in r²SCAN with a U was up to 1.5 eV too narrow.", "r²SCAN+U+rVV10 can choose the wrong magnetic order, or give one to a crystal that really has none."], "caution": "Some of these results are doubtful; see the notes after them.", "structure": {"cell": {"a": 11.993, "b": 10.929, "c": 6.439, "beta": 100.22}, "sites": [["Zn", "8f", 0.188, 0.0832, 0.3145], ["Mn", "4e", 0, 0.3949, 0.25], ["Cl", "8f", 0.1158, 0.4221, 0.6224], ["Cl", "8f", 0.1285, 0.2503, 0.1241], ["Cl", "8f", 0.1257, 0.0863, 0.6255]], "relaxed_in": "r²SCAN+U+rVV10 (U = 1.7 eV on Mn)", "starting_structure": "a calculated one from the Alexandria database"}, "values": {"filled_shells": {"Zn 3d": {"electrons_per_atom": 10.0, "centre_eV": -5.54, "lower_mark_eV": -5.9, "upper_mark_eV": -4.1}, "Mn 3d": {"electrons_per_atom": 5.2, "centre_eV": -2.67, "lower_mark_eV": -4.0, "upper_mark_eV": -0.6}, "Cl 3p": {"electrons_per_atom": 5.6, "centre_eV": -2.19, "lower_mark_eV": -4.7, "upper_mark_eV": -0.7}}, "shares_within_0.3_eV_of_the_valence_band_top_percent": {"Cl 3p": 67, "Mn 3d": 30, "Zn 3d": 1, "the rest": 1}, "shares_within_0.3_eV_of_the_conduction_band_bottom_percent": {"Mn 3d": 29, "Cl 3p": 10, "the rest": 61}, "shares_of_the_highest_filled_state_percent": {"Cl 3p": 69, "Mn 3d": 28, "Zn 3d": 1, "the rest": 1}, "shares_of_the_lowest_empty_state_percent": {"Mn 3d": 10, "Cl 3p": 10, "the rest": 79}}, "ground_state": {"method": "r²SCAN+U+rVV10", "program": "our DFT code", "energy_above_hull_meV_per_atom": 19, "magnetic_order": "antiferromagnetic"}, "notes_on_the_results": {"notes": ["The rest of the states lies in shells that aren't named, such as most elements' outer s, or in no orbital, as between the atoms. At the conduction-band bottom it is so large that the named shells are a poor description. Most metals' empty p shells aren't projected on, so their neighbours' counts and shares take in part of that weight.", "The remaining notes are on the crystal's structure and ground state.", "The crystal's relaxation moved far from the starting structure."]}, "run_times": {"this_property": ["Our DFT code, r²SCAN+U+rVV10 single point with density of states (36 atoms, 36 k-points, 225-point k-mesh for the density of states, spin-polarised): 2.9 min on 16 vCPUs (AMD EPYC)."]}}